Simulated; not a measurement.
{"material": "amorphous SiO₂/largely crystalline HfO₂ with an oxide layer of 50% Lu and 50% Y", "family": "dipole layers between amorphous silica and largely crystalline hafnia", "design": {"dopant": "Lu", "codopant": "Y", "share": 50}, "added_cations_1e14_per_cm2": {"Lu": 3.63, "Y": 3.63}, "method": "Learned potentials made this structure. NEP89 quenched the two films, and PET-MAD relaxed them, and then, with every mass set to 25 u, melted the middle of the stack at 5000 K, held it at 3200 K for 4.5 ps, cooled it to 1400 K in 9 ps and then to 100 K, and relaxed it. r²SCAN at 500 eV (PAW, Γ point, dipole correction) then relaxed it for up to 12 steps, towards 0.12 eV/Å. Atoms tagged 0 stayed where the potentials put them, and those tagged 2 moved as one body. The undoped stacks' and crystalline oxides' values were calculated beforehand in the DFT code, with the same PAW files. A threshold shift is the vacuum step of a blank, which is the same stack with a layer of HfO₂, less this stack's.", "check_against_measurements": "This method missed its check: for six elements, differences between mean shifts were 0.32 V off, where 0.25 was allowed and predicting no change gives 0.44. That supports a large change's direction, and not its size. The other quantities are unchecked. No measured shift was compared for Lu. Measured with Y alone, in other stacks: −0.14 V for 0.1 nm of its oxide, and −0.22 V for 0.7 nm (Zheng et al., IEEE Transactions on Electron Devices, 2022).", "limits": "There is no silicon channel, gate metal or fixed charge, and the layer was put at the interface by hand. The potentials have no explicit long-range electrostatics. PET-MAD's energies favour large dipoles more than r²SCAN's do, so it probably exaggerates differences between layers. The slab's free faces can set its gap. The melt's height is fixed by an assumed volume for each oxide, which the added thickness mostly repeats.", "note": "This is one small glass. Its step scatters from glass to glass by 0.6 to 1.2 V, depending on the layer, so only the mean of many is a prediction. A state's shares are as the DFT code divides it among the atoms, and another division would give other shares.", "zero_of_the_shifts": "The blank only adds HfO₂ to HfO₂, which should shift nothing, yet its vacuum step lies 0.26 ± 0.05 V from that of the stack with no layer, for an unknown cause. So the zero of these shifts is unsure by about that much, and those from the blank were mostly more negative than the measured ones.", "threshold_shift_of_all_cells_V": {"mean": -0.373, "standard_error": 0.077, "cells": 128, "mean_from_the_stack_with_no_layer": -0.108}, "r2SCAN": {"vacuum_step_hafnia_less_silica_eV": -0.877, "slab_gap_eV": 4.019, "highest_filled_state_shares": {"Si": 0.01, "O": 0.89, "Hf": 0.0, "Lu": 0.07, "Y": 0.02}, "lowest_empty_state_shares": {"Si": 0.0, "O": 0.46, "Hf": 0.54, "Lu": 0.0, "Y": 0.0}, "threshold_shift_V": -0.739, "largest_force_left_eV_per_angstrom": 0.294, "dopants": {"Lu": {"effective_coordination_number": 4.7, "oxygen_bond_angstrom": 2.151, "share_of_its_oxygens_on_Si": 0.56, "share_of_its_oxygens_on_Hf": 0.5}, "Y": {"effective_coordination_number": 5.28, "oxygen_bond_angstrom": 2.254, "share_of_its_oxygens_on_Si": 0.57, "share_of_its_oxygens_on_Hf": 0.52}}, "Si_O_Si_bridges": 38, "oxygens_on_one_Si": 20, "O_O_bonds": 0}, "structure_from_the_learned_potentials": {"cell_angstrom": [10.5, 10.5, 29.0], "elements": "Si O Si O O O O O O Si O O O O Si Si O Si O Si O O O O Si O Si Si O O Si O O Si Si Si O O O Si O Si O O O Si Si Si Si O O O O O O O O O O O Si Si O O Si O O Si O O O O Hf O O O O O O O O O O O Hf Hf Hf O Hf O O O O O Hf Hf O O Hf O Hf O O O Hf O O O O Hf Hf O O Hf O O O O Hf Hf O O Hf Hf O O Hf O O Hf O O O Hf Hf O O O Hf O Hf O Hf O O O Lu Y Y O O Lu Lu O Lu O O O Y O Y O O O", "tags": "11101010110010101110000110000110000010011010110111100110111000100001110011112122211211121222111221212222121122212221211121121112211112211221222211111111111111111111", "positions_angstrom": [[9.109, 10.183, 16.646], [10.018, 1.159, 10.106], [1.604, 8.628, 10.531], [9.895, 1.526, 6.107], [7.548, 4.483, 10.274], [2.95, 8.216, 5.385], [2.497, 2.783, 13.1], [3.954, 6.67, 8.81], [8.632, 5.764, 13.338], [1.636, 3.224, 11.811], [7.539, 0.433, 5.338], [5.524, 9.154, 5.31], [1.353, 9.881, 11.495], [8.316, 4.594, 7.75], [4.468, 7.243, 14.461], [4.426, 3.384, 8.633], [3.363, 3.412, 15.856], [7.14, 5.0, 8.823], [1.838, 2.257, 10.499], [0.412, 2.685, 6.65], [1.203, 8.597, 7.296], [1.874, 0.763, 8.274], [1.94, 2.366, 6.234], [7.032, 6.668, 8.86], [7.039, 7.876, 9.969], [10.326, 4.081, 6.085], [7.068, 9.426, 5.78], [8.041, 10.284, 8.38], [0.317, 2.795, 8.279], [5.496, 8.402, 10.022], [0.655, 0.778, 14.73], [9.375, 7.399, 7.33], [2.1, 6.208, 6.879], [9.219, 7.242, 5.713], [4.06, 9.236, 6.04], [2.875, 1.327, 7.084], [2.086, 4.75, 11.458], [3.12, 4.274, 8.304], [8.546, 5.795, 5.388], [9.026, 6.834, 12.208], [7.687, 0.229, 16.058], [1.636, 7.568, 6.106], [6.849, 1.695, 11.015], [5.764, 4.244, 8.28], [10.113, 6.016, 11.247], [5.412, 2.266, 11.431], [8.265, 1.59, 6.216], [4.228, 8.239, 9.039], [1.186, 5.96, 10.927], [4.565, 2.788, 10.137], [4.168, 8.832, 14.067], [0.289, 7.352, 5.18], [3.415, 0.221, 6.041], [1.893, 7.334, 11.452], [3.0, 8.974, 9.8], [9.588, 9.929, 8.044], [7.837, 9.396, 9.795], [9.629, 8.242, 12.654], [5.638, 6.564, 13.658], [7.849, 1.303, 7.794], [10.303, 8.498, 8.094], [2.657, 5.803, 8.354], [1.374, 5.985, 9.307], [7.112, 9.356, 7.412], [8.732, 4.411, 6.207], [4.313, 8.902, 7.591], [8.168, 8.371, 5.179], [0.877, 1.657, 9.317], [0.063, 3.358, 12.122], [0.225, 8.403, 9.677], [4.19, 2.051, 7.73], [7.878, 3.098, 5.714], [2.536, 9.918, 19.454], [4.057, 5.548, 20.185], [1.81, 6.382, 17.672], [5.984, 3.407, 14.937], [0.662, 4.187, 23.82], [8.076, 3.168, 13.035], [4.163, 4.187, 23.82], [0.663, 9.436, 23.821], [9.415, 1.778, 21.811], [4.257, 0.154, 20.211], [3.108, 6.4, 14.502], [7.663, 9.435, 23.82], [6.38, 7.195, 17.428], [4.253, 2.607, 14.145], [5.858, 9.304, 19.73], [4.164, 9.435, 23.82], [2.367, 6.776, 19.529], [5.914, 9.753, 22.001], [5.912, 1.78, 21.811], [9.414, 9.752, 22.0], [7.57, 10.222, 20.157], [5.723, 9.348, 17.729], [9.731, 6.494, 16.901], [2.412, 8.285, 23.391], [4.16, 6.995, 23.758], [4.628, 1.173, 12.456], [9.414, 3.036, 23.393], [5.55, 5.496, 17.959], [4.164, 5.62, 22.29], [7.665, 4.186, 23.821], [7.666, 6.994, 23.761], [4.165, 1.746, 23.768], [10.183, 2.581, 17.399], [2.413, 4.504, 22.002], [1.12, 8.458, 19.637], [9.624, 4.572, 17.662], [9.414, 4.5, 21.998], [5.914, 3.035, 23.394], [9.414, 8.284, 23.392], [8.576, 2.913, 16.079], [0.663, 6.994, 23.765], [4.165, 0.373, 22.295], [2.408, 7.031, 21.807], [9.157, 8.689, 17.316], [0.664, 1.745, 23.766], [3.772, 8.229, 19.354], [5.513, 4.316, 19.459], [1.703, 2.812, 19.994], [2.415, 1.783, 21.813], [7.04, 7.73, 19.271], [9.438, 4.834, 19.635], [2.413, 3.037, 23.395], [1.172, 0.797, 20.069], [0.933, 5.208, 20.212], [3.697, 2.213, 17.456], [5.915, 4.503, 22.003], [5.914, 7.028, 21.809], [6.806, 2.084, 16.226], [7.473, 4.812, 20.084], [9.562, 6.698, 18.91], [7.866, 6.475, 16.378], [7.665, 0.37, 22.293], [0.663, 5.622, 22.291], [10.35, 0.904, 13.339], [1.714, 2.714, 17.932], [7.663, 1.744, 23.763], [0.665, 0.373, 22.294], [3.055, 0.243, 17.645], [7.666, 5.62, 22.291], [9.417, 7.028, 21.809], [5.913, 8.285, 23.391], [2.414, 9.756, 22.004], [4.837, 1.199, 15.674], [2.23, 0.326, 14.584], [6.689, 4.799, 13.402], [9.668, 10.153, 11.782], [9.21, 8.718, 19.628], [9.535, 0.748, 17.821], [10.228, 2.968, 19.488], [2.251, 5.296, 15.95], [4.286, 9.675, 16.19], [3.708, 3.047, 19.359], [8.624, 2.902, 11.06], [5.218, 3.526, 12.493], [10.356, 10.146, 15.59], [7.682, 7.259, 11.304], [3.128, 10.168, 12.77], [5.76, 2.667, 17.874], [9.756, 3.738, 14.16], [0.227, 5.448, 15.434], [0.545, 2.229, 15.508], [4.89, 7.548, 16.054]]}, "structure_after_r2SCAN": {"cell_angstrom": [10.5, 10.5, 29.0], "elements": "Si O Si O O O O O O Si O O O O Si Si O Si O Si O O O O Si O Si Si O O Si O O Si Si Si O O O Si O Si O O O Si Si Si Si O O O O O O O O O O O Si Si O O Si O O Si O O O O Hf O O O O O O O O O O O Hf Hf Hf O Hf O O O O O Hf Hf O O Hf O Hf O O O Hf O O O O Hf Hf O O Hf O O O O Hf Hf O O Hf Hf O O Hf O O Hf O O O Hf Hf O O O Hf O Hf O Hf O O O Lu Y Y O O Lu Lu O Lu O O O Y O Y O O O", "tags": "11101010110010101110000110000110000010011010110111100110111000100001110011112122211211121222111221212222121122212221211121121112211112211221222211111111111111111111", "positions_angstrom": [[8.665, 10.574, 16.574], [9.959, 1.157, 10.057], [1.588, 8.605, 10.52], [9.895, 1.526, 6.107], [7.476, 4.592, 10.272], [2.95, 8.216, 5.385], [2.326, 2.685, 13.094], [3.954, 6.67, 8.81], [8.526, 5.97, 13.327], [1.464, 3.208, 11.829], [7.539, 0.433, 5.338], [5.524, 9.154, 5.31], [1.288, 9.909, 11.37], [8.316, 4.594, 7.75], [4.274, 7.688, 14.228], [4.426, 3.384, 8.633], [3.127, 3.805, 15.691], [7.118, 5.046, 8.786], [1.747, 2.234, 10.538], [0.412, 2.685, 6.65], [1.203, 8.597, 7.296], [1.874, 0.763, 8.274], [1.94, 2.366, 6.234], [7.01, 6.71, 8.793], [7.007, 7.912, 9.915], [10.326, 4.081, 6.085], [7.068, 9.426, 5.78], [8.041, 10.284, 8.38], [0.317, 2.795, 8.279], [5.478, 8.43, 9.995], [0.495, 0.883, 14.855], [9.375, 7.399, 7.33], [2.1, 6.208, 6.879], [9.219, 7.242, 5.713], [4.06, 9.236, 6.04], [2.875, 1.327, 7.084], [1.954, 4.732, 11.555], [3.12, 4.274, 8.304], [8.546, 5.795, 5.388], [8.999, 6.919, 12.133], [7.328, 0.699, 15.898], [1.636, 7.568, 6.106], [6.753, 1.765, 11.063], [5.764, 4.244, 8.28], [10.056, 6.018, 11.231], [5.315, 2.36, 11.459], [8.265, 1.59, 6.216], [4.204, 8.241, 9.032], [1.14, 5.962, 10.931], [4.492, 2.772, 10.118], [3.871, 9.242, 13.82], [0.289, 7.352, 5.18], [3.415, 0.221, 6.041], [1.84, 7.323, 11.46], [2.942, 8.932, 9.74], [9.588, 9.929, 8.044], [7.816, 9.424, 9.792], [9.633, 8.313, 12.55], [5.343, 6.898, 13.356], [7.849, 1.303, 7.794], [10.303, 8.498, 8.094], [2.657, 5.803, 8.354], [1.378, 5.933, 9.324], [7.112, 9.356, 7.412], [8.732, 4.411, 6.207], [4.313, 8.902, 7.591], [8.168, 8.371, 5.179], [0.839, 1.638, 9.301], [-0.103, 3.309, 12.145], [0.208, 8.338, 9.661], [4.19, 2.051, 7.73], [7.878, 3.098, 5.714], [2.195, 10.374, 19.306], [3.684, 6.007, 20.021], [1.418, 6.838, 17.528], [5.813, 3.905, 14.822], [0.296, 4.619, 23.67], [7.885, 3.418, 12.983], [3.798, 4.62, 23.67], [0.297, 9.869, 23.671], [9.049, 2.21, 21.661], [3.906, 0.572, 20.086], [2.928, 6.832, 14.471], [7.298, 9.868, 23.67], [6.271, 7.73, 17.225], [4.155, 2.994, 14.072], [5.51, 9.698, 19.595], [3.799, 9.868, 23.67], [1.997, 7.25, 19.398], [5.548, 10.185, 21.851], [5.546, 2.212, 21.661], [9.049, 10.185, 21.85], [7.21, 10.646, 20.023], [5.426, 9.766, 17.605], [9.53, 6.794, 16.771], [2.047, 8.718, 23.241], [3.794, 7.428, 23.608], [4.531, 1.393, 12.554], [9.049, 3.468, 23.243], [5.291, 6.084, 17.787], [3.798, 6.053, 22.14], [7.3, 4.619, 23.671], [7.3, 7.426, 23.611], [3.799, 2.178, 23.618], [9.923, 2.945, 17.322], [2.047, 4.937, 21.852], [0.753, 8.912, 19.497], [9.338, 4.945, 17.549], [9.049, 4.932, 21.848], [5.548, 3.468, 23.244], [9.049, 8.717, 23.242], [8.359, 3.314, 15.989], [0.298, 7.426, 23.615], [3.799, 0.806, 22.145], [2.042, 7.464, 21.657], [8.502, 9.111, 17.26], [0.299, 2.178, 23.616], [3.401, 8.669, 19.194], [5.189, 4.861, 19.258], [1.418, 3.306, 19.868], [2.05, 2.216, 21.662], [6.709, 8.139, 19.188], [9.1, 5.249, 19.502], [2.048, 3.47, 23.245], [0.869, 1.28, 19.875], [0.595, 5.636, 20.068], [3.419, 2.649, 17.351], [5.549, 4.936, 21.852], [5.549, 7.461, 21.659], [6.556, 2.58, 16.144], [7.13, 5.257, 19.93], [9.254, 7.095, 18.753], [7.687, 6.816, 16.187], [7.299, 0.803, 22.143], [0.297, 6.055, 22.141], [10.728, 0.785, 13.256], [1.439, 3.218, 17.78], [7.298, 2.176, 23.613], [0.299, 0.805, 22.144], [2.83, 0.718, 17.562], [7.3, 6.052, 22.141], [9.051, 7.461, 21.659], [5.548, 8.718, 23.241], [2.049, 10.189, 21.853], [4.64, 1.65, 15.569], [2.049, 0.383, 15.004], [6.516, 5.176, 13.154], [9.632, 10.221, 11.752], [8.822, 9.103, 19.54], [9.189, 1.138, 17.708], [9.931, 3.388, 19.37], [2.067, 5.701, 15.887], [3.992, 10.1, 15.995], [3.405, 3.524, 19.218], [8.481, 2.984, 11.062], [5.104, 3.755, 12.346], [9.92, 10.365, 15.539], [7.637, 7.276, 11.251], [2.626, 10.758, 12.86], [5.473, 3.191, 17.75], [9.542, 4.028, 14.136], [0.056, 5.69, 15.34], [0.242, 2.389, 15.429], [4.877, 8.062, 15.748]]}, "run_times": ["melt and quench of 2 cells with the learned potential PET-MAD, 64 runs (164 atoms): 2,047 to 5,212 s each on 4 vCPUs (AMD EPYC, Intel Xeon).", "r²SCAN relaxation, 128 runs (164 atoms): 135 to 1,045 s each on 16 vCPUs (AMD EPYC, Intel Xeon).", "HSE06 single point, 4 runs (164 atoms): 810 to 1,024 s each on 16 vCPUs (Intel Xeon)."]}